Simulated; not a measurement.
{"formula": "CsSeCN", "space_group": "Pnma", "property": "surface energy and band edges", "of": {"face": "(1 0 0)", "termination": "Se, with CsC at 1.34 Å beneath it as cut"}, "method": {"name": "r²SCAN+rVV10 on a slab, with HSE06 for the band edges that are marked so", "program": "dft", "known_error": "In our tests on ten faces, ionisation energies were on average 0.4 eV off in HSE06 and 0.8 in r²SCAN, and up to 1.1 and 1.7 too low (MgO), and seven faces' affinities 0.3 and 0.4 eV off on average, and up to 0.9 and 1.2; the surface energy is untested."}, "notes": ["The cut breaks 11.2 Cs–Se (3.77 to 3.88 Å) and 3.7 Cs–N (3.18 Å) bonds per nm², for the two new faces together.", "The slab is bare and stoichiometric. A learned potential (PET-OMat) chose its cut and starting positions, from which r²SCAN+rVV10 relaxed it, with its middle held. A reconstruction may have been missed.", "The remaining notes are on the crystal's structure and ground state.", "The gap in r²SCAN+rVV10 is typically 20 to 30% too narrow, by our tests."], "values": {"surface_energy_J_per_m2": 0.23, "ionisation_energy_eV": 5.56, "electron_affinity_eV": 1.34, "ionisation_energy_hse06_eV": 5.95, "electron_affinity_hse06_eV": 1.02, "gap_at_face_eV": 4.22, "tensile_surface_stress_averaged_over_directions_N_per_m": 0.1, "outer_atoms_move_out_from_slab_middle_A": {"Se": 0.0}}, "structure": {"cell": {"a": 8.086, "b": 6.3, "c": 8.483}, "sites": [["Cs", "4c", 0.1803, 0.25, 0.1147], ["C", "4c", 0.1828, 0.25, 0.5564], ["N", "4c", 0.2968, 0.25, 0.4703], ["Se", "4c", 0.0156, 0.25, 0.6939]], "relaxed_in": "r²SCAN+rVV10", "starting_structure": "a calculated one from the Open Quantum Materials Database", "slab": {"atoms": 48, "thickness_A": 24.3, "surface_cell": {"a": 6.3, "b": 8.48, "gamma": 90.0}}}, "ground_state": {"method": "r²SCAN+rVV10", "program": "dft", "energy_above_hull_meV_per_atom": 125, "magnetic_order": "none"}, "notes_on_the_results": {"notes": ["Another cut of this face gives 0.35 J/m²."]}, "run_times": {"this_property": ["The learned potential PET-OMat, first guess at the structure, which DFT may not use (16 atoms): 12 s on 4 vCPUs (AMD EPYC).", "The learned potential PET-OMat, screening and relaxations of candidate slabs, 3 runs (at most 128 atoms): from 1.7 min (1 face) to 11 min (12 faces) on 16 vCPUs (AMD EPYC), summing to 15 min.", "r²SCAN+rVV10 relaxation in a fixed cell, 8 runs (cell with vacuum): from 19 s (32 atoms, 4 k-points, 5 steps) to 40 s (48 atoms, 6 k-points, 7 steps) on 16 vCPUs (AMD EPYC), summing to 3.7 min.", "r²SCAN+rVV10 single point, 8 runs (cell with vacuum): from 11 s (32 atoms, 9 k-points) to 29 s (48 atoms, 12 k-points) on 16 vCPUs (AMD EPYC), summing to 2.5 min.", "r²SCAN+rVV10 single point, 7 runs: from 11 s (16 atoms, 36 k-points) to 38 s (32 atoms, 4 k-points, cell with vacuum) on 4 vCPUs (AMD EPYC), summing to 2.8 min.", "r²SCAN+rVV10 single point with band energies, 4 runs (48 atoms, bands at 16 k-points, cell with vacuum): from 34 s (9 k-points) to 57 s (12 k-points) on 16 vCPUs (AMD EPYC), summing to 3.1 min.", "r²SCAN+rVV10 single point with band energies, 2 runs (16 atoms, bands at 1 k-point): 13 s (3×3×3 k-mesh) and 13 s (16 k-points) on 4 vCPUs (AMD EPYC).", "HSE06 single point with band energies (16 atoms, 3×3×3 k-mesh, bands at 2 k-points): 16 s on 16 vCPUs (AMD EPYC).", "HSE06 single point, 4 runs (32 atoms, 4 k-points, cell with vacuum): 29 to 43 s each on 16 vCPUs (AMD EPYC), summing to 2.5 min.", "Together these used 7.4 vCPU-hours.", "These runs were for 4 cuts of its faces together."]}}